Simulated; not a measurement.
{"material": "amorphous SiO₂/largely crystalline HfO₂ with an oxide layer of 75% Nb and 25% La", "family": "dipole layers between amorphous silica and largely crystalline hafnia", "design": {"dopant": "Nb", "codopant": "La", "share": 25}, "added_cations_1e14_per_cm2": {"La": 1.81, "Nb": 5.44}, "method": "Learned potentials made this structure. NEP89 quenched the two films, and PET-MAD relaxed them, and then, with every mass set to 25 u, melted the middle of the stack at 5000 K, held it at 3200 K for 4.5 ps, cooled it to 1400 K in 9 ps and then to 100 K, and relaxed it. r²SCAN at 500 eV (PAW, Γ point, dipole correction) then relaxed it for up to 12 steps, towards 0.12 eV/Å. Atoms tagged 0 stayed where the potentials put them, and those tagged 2 moved as one body. The undoped stacks' and crystalline oxides' values were calculated beforehand in the DFT code, with the same PAW files. A threshold shift is the vacuum step of a blank, which is the same stack with a layer of HfO₂, less this stack's.", "check_against_measurements": "This method missed its check: for six elements, differences between mean shifts were 0.32 V off, where 0.25 was allowed and predicting no change gives 0.44. That supports a large change's direction, and not its size. The other quantities are unchecked. No measured shift was compared for Nb.", "limits": "There is no silicon channel, gate metal or fixed charge, and the layer was put at the interface by hand. The potentials have no explicit long-range electrostatics. PET-MAD's energies favour large dipoles more than r²SCAN's do, so it probably exaggerates differences between layers. The slab's free faces can set its gap. The melt's height is fixed by an assumed volume for each oxide, which the added thickness mostly repeats.", "note": "This is one small glass. Its step scatters from glass to glass by 0.6 to 1.2 V, depending on the layer, so only the mean of many is a prediction. A state's shares are as the DFT code divides it among the atoms, and another division would give other shares.", "zero_of_the_shifts": "The blank only adds HfO₂ to HfO₂, which should shift nothing, yet its vacuum step lies 0.26 ± 0.05 V from that of the stack with no layer, for an unknown cause. So the zero of these shifts is unsure by about that much, and those from the blank were mostly more negative than the measured ones. This layer's mean shift is negative from the blank and positive from the stack with no layer, so the calculation doesn't show which way it moves a threshold.", "threshold_shift_of_all_cells_V": {"mean": -0.256, "standard_error": 0.071, "cells": 127, "mean_from_the_stack_with_no_layer": 0.009}, "r2SCAN": {"vacuum_step_hafnia_less_silica_eV": -1.641, "slab_gap_eV": 3.735, "highest_filled_state_shares": {"O": 0.95, "Si": 0.0, "Hf": 0.03, "Nb": 0.01, "La": 0.0}, "lowest_empty_state_shares": {"O": 0.35, "Si": 0.0, "Hf": 0.09, "Nb": 0.56, "La": 0.0}, "threshold_shift_V": 0.213, "largest_force_left_eV_per_angstrom": 0.105, "dopants": {"La": {"effective_coordination_number": 5.09, "oxygen_bond_angstrom": 2.423, "share_of_its_oxygens_on_Si": 0.42, "share_of_its_oxygens_on_Hf": 0.58}, "Nb": {"effective_coordination_number": 4.78, "oxygen_bond_angstrom": 1.931, "share_of_its_oxygens_on_Si": 0.21, "share_of_its_oxygens_on_Hf": 0.61}}, "Si_O_Si_bridges": 43, "oxygens_on_one_Si": 10, "O_O_bonds": 0}, "structure_from_the_learned_potentials": {"cell_angstrom": [10.5, 10.5, 30.0], "elements": "O Si Si Si O O O Si O O O Si Si O Si O Si Si Si O Si O O Si O O O Si Si O O O O O Si O O Si O O Si O O O O Si O O Si O O O O Si O Si O O O Si Si O O Si O O O O O O O O O O O O O O O Hf O O O Hf O O O Hf O O Hf O Hf O O O O Hf O O O Hf O O Hf O O Hf Hf Hf O O O Hf O Hf O O O O O Hf Hf Hf Hf O O O Hf Hf O O Hf O O O Hf Hf Hf O Hf O O O O O O O O Nb O La La O Nb O O O O O Nb O Nb O O Nb O O Nb O", "tags": "00111100000110111001000110100110001110100111110011010100111110001101111012212111111212121221211121122221122121122121221212122111122212221121222111111111111111111111111111", "positions_angstrom": [[3.377, 3.662, 6.098], [4.443, 4.417, 7.082], [7.274, 6.639, 9.259], [10.293, 2.045, 13.644], [8.106, 5.359, 13.109], [0.834, 8.613, 14.188], [4.053, 10.207, 8.547], [3.452, 9.07, 7.544], [10.32, 10.194, 5.912], [0.429, 7.787, 7.195], [9.6, 4.135, 7.41], [0.626, 9.557, 12.854], [4.872, 0.319, 9.786], [0.727, 4.237, 5.454], [4.228, 4.913, 12.83], [4.531, 1.888, 10.023], [9.802, 7.791, 10.755], [1.226, 7.245, 8.543], [0.24, 4.218, 8.528], [2.968, 5.78, 13.374], [5.361, 7.169, 7.026], [0.87, 9.965, 8.367], [9.397, 2.346, 5.421], [6.888, 5.114, 12.088], [0.625, 1.242, 10.312], [4.699, 8.564, 6.64], [8.038, 1.428, 11.232], [9.644, 3.925, 5.823], [10.428, 0.563, 9.042], [3.642, 1.38, 12.602], [9.062, 10.315, 9.544], [4.219, 6.012, 6.959], [7.773, 5.666, 8.054], [6.551, 6.678, 6.034], [0.805, 2.755, 10.855], [4.265, 4.347, 11.295], [10.287, 3.695, 9.983], [0.819, 9.331, 6.867], [4.455, 3.687, 13.896], [2.749, 7.837, 8.382], [1.814, 3.294, 6.301], [8.509, 7.609, 9.744], [8.708, 2.368, 13.572], [0.064, 0.465, 13.41], [5.593, 5.839, 12.829], [3.588, 10.264, 12.417], [6.019, 4.172, 6.69], [0.948, 5.666, 8.64], [7.744, 0.017, 10.475], [6.453, 0.186, 9.496], [9.992, 1.498, 7.788], [9.858, 6.516, 11.741], [1.41, 1.772, 5.891], [3.825, 3.344, 10.078], [2.364, 9.515, 6.416], [7.235, 5.285, 6.544], [4.276, 9.679, 13.777], [2.272, 3.213, 10.453], [0.655, 7.835, 9.908], [7.459, 2.12, 12.565], [9.366, 6.347, 13.272], [4.112, 3.984, 8.607], [5.928, 7.349, 8.554], [10.37, 1.303, 6.207], [6.944, 5.766, 10.601], [6.358, 1.184, 13.304], [1.483, 3.366, 7.899], [7.383, 9.392, 11.576], [4.485, 9.93, 11.106], [6.762, 3.506, 12.076], [2.088, 9.719, 12.186], [8.346, 4.826, 5.428], [3.248, 0.082, 19.805], [3.303, 5.351, 22.762], [10.302, 0.1, 22.758], [4.046, 2.105, 18.434], [6.801, 7.878, 22.571], [8.907, 3.774, 20.355], [0.704, 7.325, 16.356], [3.29, 2.179, 20.376], [5.08, 6.556, 20.962], [10.491, 6.027, 18.961], [0.348, 2.386, 15.121], [10.303, 3.877, 24.147], [4.401, 9.418, 17.483], [8.551, 2.583, 24.518], [1.043, 9.092, 20.377], [1.552, 1.214, 23.041], [6.388, 7.154, 18.541], [5.051, 7.836, 24.527], [3.303, 3.875, 24.144], [1.779, 1.13, 17.374], [5.054, 1.212, 23.041], [1.298, 1.491, 20.891], [3.279, 7.45, 15.785], [5.974, 4.197, 16.568], [3.301, 2.624, 22.558], [7.155, 2.92, 20.453], [5.156, 1.377, 20.918], [1.556, 5.023, 24.578], [3.302, 0.097, 22.755], [8.552, 6.469, 23.058], [1.551, 2.583, 24.512], [1.744, 6.606, 20.98], [3.096, 8.762, 20.562], [8.552, 10.28, 24.575], [10.303, 5.353, 22.766], [5.211, 0.274, 19.027], [10.301, 9.132, 24.154], [10.288, 7.351, 20.4], [0.273, 3.52, 17.867], [5.052, 2.582, 24.513], [10.295, 2.628, 22.56], [6.784, 7.744, 20.393], [5.053, 5.022, 24.577], [0.172, 3.131, 19.882], [10.293, 7.88, 22.572], [8.55, 7.837, 24.533], [3.19, 1.402, 15.216], [6.801, 2.626, 22.559], [7.806, 9.653, 15.365], [8.552, 1.216, 23.044], [4.572, 7.424, 17.401], [5.054, 6.464, 23.055], [6.804, 3.875, 24.146], [8.438, 1.224, 20.97], [4.723, 3.846, 20.272], [2.088, 3.911, 20.11], [9.628, 8.483, 15.679], [3.302, 9.131, 24.15], [6.804, 5.351, 22.763], [1.553, 10.278, 24.572], [10.028, 0.043, 20.393], [5.051, 10.278, 24.573], [1.55, 7.836, 24.525], [8.554, 5.024, 24.579], [10.39, 5.523, 17.092], [3.448, 5.532, 20.109], [6.802, 9.13, 24.153], [6.948, 10.113, 18.111], [1.552, 6.466, 23.055], [6.803, 0.098, 22.758], [3.3, 7.876, 22.57], [10.104, 1.34, 18.929], [8.464, 6.611, 20.971], [4.09, 5.294, 18.165], [8.641, 4.688, 16.6], [6.501, 2.047, 18.767], [6.048, 6.759, 16.09], [7.277, 0.532, 16.547], [5.735, 1.309, 15.862], [2.485, 9.877, 16.03], [6.529, 8.822, 13.493], [10.41, 10.18, 16.414], [5.237, 3.653, 18.155], [5.336, 9.174, 20.323], [8.739, 7.694, 13.956], [3.32, 7.462, 19.103], [8.747, 7.113, 16.941], [10.038, 9.044, 11.779], [1.894, 6.395, 14.914], [0.532, 2.863, 12.437], [0.153, 1.72, 16.936], [8.621, 1.731, 16.666], [8.909, 8.918, 20.038], [4.595, 1.839, 14.215], [1.763, 5.04, 16.052], [0.078, 5.834, 14.199], [7.218, 5.75, 17.185], [6.805, 4.598, 18.897]]}, "structure_after_r2SCAN": {"cell_angstrom": [10.5, 10.5, 30.0], "elements": "O Si Si Si O O O Si O O O Si Si O Si O Si Si Si O Si O O Si O O O Si Si O O O O O Si O O Si O O Si O O O O Si O O Si O O O O Si O Si O O O Si Si O O Si O O O O O O O O O O O O O O O Hf O O O Hf O O O Hf O O Hf O Hf O O O O Hf O O O Hf O O Hf O O Hf Hf Hf O O O Hf O Hf O O O O O Hf Hf Hf Hf O O O Hf Hf O O Hf O O O Hf Hf Hf O Hf O O O O O O O O Nb O La La O Nb O O O O O Nb O Nb O O Nb O O Nb O", "tags": "00111100000110111001000110100110001110100111110011010100111110001101111012212111111212121221211121122221122121122121221212122111122212221121222111111111111111111111111111", "positions_angstrom": [[3.377, 3.662, 6.098], [4.443, 4.417, 7.082], [7.264, 6.643, 9.245], [10.179, 2.113, 13.557], [7.997, 5.424, 13.104], [0.751, 8.679, 14.052], [4.053, 10.207, 8.547], [3.452, 9.07, 7.544], [10.32, 10.194, 5.912], [0.429, 7.787, 7.195], [9.6, 4.135, 7.41], [0.562, 9.647, 12.734], [4.865, 0.36, 9.763], [0.727, 4.237, 5.454], [4.109, 5.013, 12.769], [4.506, 1.918, 10.014], [9.775, 7.808, 10.734], [1.226, 7.245, 8.543], [0.24, 4.218, 8.528], [2.855, 5.924, 13.273], [5.361, 7.169, 7.026], [0.87, 9.965, 8.367], [9.397, 2.346, 5.421], [6.791, 5.165, 12.07], [0.601, 1.248, 10.32], [4.699, 8.564, 6.64], [7.964, 1.473, 11.172], [9.644, 3.925, 5.823], [10.428, 0.563, 9.042], [3.451, 1.532, 12.477], [9.038, 10.34, 9.506], [4.219, 6.012, 6.959], [7.773, 5.666, 8.054], [6.551, 6.678, 6.034], [0.764, 2.776, 10.826], [4.178, 4.425, 11.248], [10.237, 3.698, 9.96], [0.819, 9.331, 6.867], [4.303, 3.785, 13.826], [2.749, 7.837, 8.382], [1.814, 3.294, 6.301], [8.502, 7.609, 9.719], [8.586, 2.376, 13.507], [0.004, 0.532, 13.35], [5.494, 5.906, 12.782], [3.478, 10.422, 12.333], [6.019, 4.172, 6.69], [0.948, 5.666, 8.64], [7.715, 0.05, 10.422], [6.43, 0.216, 9.437], [9.992, 1.498, 7.788], [9.826, 6.588, 11.794], [1.41, 1.772, 5.891], [3.783, 3.368, 10.066], [2.364, 9.515, 6.416], [7.235, 5.285, 6.544], [4.121, 9.937, 13.75], [2.225, 3.23, 10.415], [0.644, 7.814, 9.913], [7.338, 2.154, 12.49], [9.212, 6.458, 13.285], [4.112, 3.984, 8.607], [5.928, 7.349, 8.554], [10.37, 1.303, 6.207], [6.905, 5.8, 10.588], [6.205, 1.234, 13.198], [1.483, 3.366, 7.899], [7.343, 9.423, 11.511], [4.474, 10.009, 11.116], [6.673, 3.561, 12.028], [2.018, 9.8, 12.061], [8.346, 4.826, 5.428], [3.034, 0.404, 19.558], [3.078, 5.702, 22.508], [10.076, 0.451, 22.505], [3.822, 2.434, 18.181], [6.576, 8.23, 22.318], [8.664, 4.081, 20.124], [0.607, 7.606, 16.283], [3.07, 2.504, 20.118], [4.848, 6.901, 20.714], [10.281, 6.243, 18.76], [0.239, 2.538, 15.001], [10.078, 4.228, 23.894], [4.25, 9.694, 17.275], [8.326, 2.934, 24.265], [0.815, 9.404, 20.094], [1.327, 1.565, 22.788], [6.231, 7.435, 18.334], [4.826, 8.187, 24.273], [3.078, 4.227, 23.89], [1.572, 1.316, 17.307], [4.829, 1.564, 22.788], [1.083, 1.816, 20.659], [3.163, 7.693, 15.603], [5.771, 4.494, 16.323], [3.076, 2.976, 22.304], [6.914, 3.227, 20.204], [4.942, 1.715, 20.668], [1.331, 5.375, 24.324], [3.077, 0.449, 22.502], [8.327, 6.82, 22.805], [1.326, 2.934, 24.258], [1.522, 6.94, 20.732], [2.891, 9.089, 20.312], [8.327, 10.631, 24.322], [10.078, 5.704, 22.512], [4.988, 0.59, 18.776], [10.076, 9.484, 23.9], [10.081, 7.646, 20.132], [0.102, 3.783, 17.66], [4.827, 2.933, 24.26], [10.07, 2.98, 22.306], [6.624, 8.147, 20.137], [4.828, 5.374, 24.323], [-0.049, 3.481, 19.689], [10.068, 8.231, 22.319], [8.324, 8.188, 24.28], [3.004, 1.56, 15.132], [6.576, 2.978, 22.305], [7.657, 9.844, 15.249], [8.326, 1.567, 22.79], [4.447, 7.7, 17.216], [4.829, 6.816, 22.801], [6.578, 4.226, 23.893], [8.199, 1.533, 20.735], [4.504, 4.163, 20.014], [1.881, 4.238, 19.878], [9.492, 8.683, 15.534], [3.077, 9.483, 23.897], [6.579, 5.703, 22.51], [1.328, 10.63, 24.318], [9.81, 0.346, 20.189], [4.826, 10.629, 24.319], [1.324, 8.188, 24.272], [8.329, 5.376, 24.326], [10.235, 5.754, 16.863], [3.244, 5.866, 19.872], [6.577, 9.482, 23.899], [6.787, 10.396, 17.996], [1.327, 6.817, 22.802], [6.578, 0.449, 22.505], [3.075, 8.227, 22.316], [9.867, 1.668, 18.763], [8.252, 6.942, 20.724], [3.922, 5.637, 17.939], [8.451, 4.929, 16.406], [6.275, 2.357, 18.515], [5.923, 7.081, 15.864], [7.138, 0.754, 16.399], [5.571, 1.525, 15.762], [2.232, 10.041, 15.951], [6.355, 8.968, 13.41], [10.224, 10.389, 16.269], [5.026, 3.962, 17.905], [5.101, 9.498, 20.095], [8.567, 7.846, 13.852], [3.097, 7.794, 18.85], [8.61, 7.348, 16.783], [9.979, 9.124, 11.678], [1.792, 6.631, 14.787], [0.441, 2.934, 12.386], [-0.022, 1.954, 16.816], [8.467, 1.964, 16.506], [8.673, 9.229, 19.81], [4.414, 1.93, 14.129], [1.694, 5.311, 15.962], [-0.153, 5.999, 14.34], [7.055, 6.008, 16.964], [6.598, 4.897, 18.646]]}, "run_times": ["melt and quench of 2 cells with the learned potential PET-MAD, 64 runs (170 atoms): 2,543 to 5,488 s each on 4 vCPUs (AMD EPYC, Intel Xeon).", "r²SCAN relaxation, 128 runs (170 atoms): 110 to 845 s each on 16 vCPUs (AMD EPYC, Intel Xeon).", "HSE06 single point, 4 runs (170 atoms): 463 to 545 s each on 16 vCPUs (AMD EPYC)."]}